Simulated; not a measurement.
{"formula": "CsCO2N5", "space_group": "C2/c", "property": "Seebeck coefficient against doping and temperature", "of": {"carriers": "electrons"}, "method": {"name": "Boltzmann equation at a constant relaxation time, on HSE06's bands with spin–orbit coupling, as our own script fitted them to its levels and r²SCAN's", "program": "The DFT code and BoltzTraP2 26.3.1", "known_error": "In our only tests with gaps over 1 eV in r²SCAN, on three oxides and TiCoSb, whose gaps reach 2.2 eV, it fell short of all 14 measured coefficients, typically by a third."}, "notes": ["BoltzTraP2 interpolated the bands from 49 k-points that symmetry leaves distinct, and misses further points near the edges by about 3 meV.", "Each mass is that of one parabolic band with as many electrons and the same conductivity or Seebeck coefficient.", "The values without an axis are for grains of all orientations side by side. In so low a symmetry the axes are the conductivity's principal ones, which are found anew at each doping and temperature.", "While one sign of carrier conducts, the coefficient depends on how the relaxation time changes with energy, and not on its length. The second set of values has scattering in proportion to the density of states, which in doped crystals missed measurements by more, nearly always falling short, and sometimes had the wrong sign.", "Doping only moves the Fermi level in the static crystal's bands, which is crude at 10²¹ per cm³. Phonon drag and polarons are left out, and whether the crystal can be so doped or so heated isn't calculated.", "The remaining notes are on the crystal's structure and ground state.", "The gap in r²SCAN is typically 20 to 30% too narrow, by our tests."], "caution": "Some of these results are doubtful; see the notes after them.", "structure": {"cell": {"a": 16.128, "b": 4.892, "c": 14.894, "beta": 105.41}, "sites": [["Cs", "8f", 0.1164, 0.0553, 0.3916], ["C", "8f", 0.1352, 0.3239, 0.1341], ["O", "8f", 0.1946, 0.0403, 0.7231], ["O", "8f", 0.245, 0.072, 0.107], ["N", "8f", 0.0355, 0.4104, 0.6388], ["N", "8f", 0.0691, 0.3326, 0.57], ["N", "8f", 0.0767, 0.3715, 0.1807], ["N", "8f", 0.1326, 0.501, 0.0655], ["N", "8f", 0.1953, 0.1044, 0.1564]], "relaxed_in": "r²SCAN", "starting_structure": "a measured one from the Crystallography Open Database"}, "values": {"net_doping_per_cm3": [1e+18, 1e+19, 1e+20, 1e+21], "seebeck_coefficient_microvolt_per_K": {"300 K": [-780, -582, -384, -193], "600 K": [-851, -652, -454, -257], "900 K": [-863, -664, -466, -265]}, "seebeck_coefficient_with_scattering_by_density_of_states_microvolt_per_K": {"300 K": [-802, -604, -410, -245], "600 K": [-908, -709, -511, -313], "900 K": [-897, -699, -500, -297]}, "seebeck_coefficient_by_axis_microvolt_per_K": {"best conducting": {"300 K": [-757, -558, -360, -158], "600 K": [-916, -718, -519, -318], "900 K": [-900, -701, -502, -298]}, "second": {"300 K": [-846, -648, -452, -280], "600 K": [-780, -581, -382, -177], "900 K": [-790, -592, -393, -188]}, "third": {"300 K": [-750, -552, -353, -149], "600 K": [-776, -578, -378, -173], "900 K": [-788, -589, -390, -186]}}, "conductivity_over_relaxation_time_1e18_per_ohm_m_s": {"300 K": [0.00095, 0.0095, 0.094, 0.81], "600 K": [0.00074, 0.0074, 0.074, 0.71], "900 K": [0.0007, 0.007, 0.07, 0.69]}, "conductivity_over_relaxation_time_by_axis_1e18_per_ohm_m_s": {"best conducting": {"300 K": [0.0014, 0.014, 0.14, 1.2], "600 K": [0.0012, 0.012, 0.12, 1.2], "900 K": [0.0014, 0.014, 0.14, 1.4]}, "second": {"300 K": [0.0008, 0.008, 0.079, 0.73], "600 K": [0.00074, 0.0074, 0.073, 0.65], "900 K": [0.0005, 0.005, 0.049, 0.44]}, "third": {"300 K": [0.00062, 0.0062, 0.061, 0.51], "600 K": [0.00031, 0.0031, 0.03, 0.27], "900 K": [0.0002, 0.002, 0.02, 0.18]}}, "fermi_level_above_the_conduction_band_bottom_eV": {"300 K": [-0.19, -0.13, -0.07, -0.01], "600 K": [-0.42, -0.3, -0.18, -0.06], "900 K": [-0.66, -0.48, -0.3, -0.11]}, "conductivity_mass_in_electron_masses": {"300 K": [30, 30, 30, 35], "600 K": [38, 38, 38, 39], "900 K": [40, 40, 40, 41]}, "seebeck_mass_in_electron_masses": {"300 K": [9.2, 9.2, 9.2, 9.0], "600 K": [8.0, 8.0, 7.9, 7.8], "900 K": [5.8, 5.8, 5.8, 5.5]}, "highest_power_factor_over_relaxation_time_1e10_W_per_m_K2_s": {"300 K": 3.0, "600 K": 4.7, "900 K": 4.8}, "doping_at_that_power_factor_per_cm3": {"300 K": 1e+21, "600 K": 1e+21, "900 K": 1e+21}, "seebeck_coefficient_at_that_power_factor_microvolt_per_K": {"300 K": -193, "600 K": -257, "900 K": -265}, "gap_of_these_bands_eV": 4.27}, "ground_state": {"method": "r²SCAN", "program": "dft", "energy_above_hull_meV_per_atom": 614, "magnetic_order": "none"}, "notes_on_the_results": {"notes": ["The electrons are so heavy that they may hop rather than move in bands, which the calculation assumes.", "The bands are r²SCAN's, corrected by a fit to HSE06's own levels at 49 k-points. Near the edges the fit misses a point that is left out of it by about 22 meV, on average.", "The bands have a gap of 4.27 eV, against a gap of 3.16 eV in r²SCAN with spin–orbit coupling.", "Within 0.3 eV of their bottom, the conduction bands have minima at a point near k = (0, 0.33, 0) (2 valleys), at a point near k = (0.01, 0.39, −0.5) (2 valleys, 0.03 eV higher), at the zone-boundary point k = (0.5, 0.5, 0) (one valley, 0.07 eV higher) and at the zone-boundary point k = (0.5, 0.5, −0.5) (one valley, 0.09 eV higher). Here k is in the reciprocal axes of the conventional cell. Near the valence band's top the fit misses one of HSE06's own levels by 70 meV. Valleys with a barrier of under 15 meV between them count as one.", "The highest power factor is sought among the dopings of 10¹⁷ to 10²¹ per cm³ that give the coefficient the carriers' own sign, and leave the Fermi level within 0.5 eV of the gap. At 300, 600 and 900 K it is still rising at one of those limits."]}, "run_times": {"this_property": ["r²SCAN+SOC single point with band energies, 4 runs (36 atoms, 25 k-points): from 26 s (bands at 6 k-points) to 73 s (bands at 32 k-points) on 16 vCPUs (Intel Xeon), summing to 3.2 min.", "Gaussian-process model of a hybrid's correction to the bands, 5 runs: 2 s each on 4 vCPUs (AMD EPYC), summing to 10 s.", "HSE06+SOC single point with band energies, 8 runs (36 atoms, 10 k-points, light settings): from 2.0 min (bands at 4 k-points) to 3.1 min (bands at 6 k-points) on 32 vCPUs (Intel Xeon), summing to 22 min.", "BoltzTraP2, band interpolation and Boltzmann transport (36 atoms, 28 bands, 49 irreducible k-points): 6 s on 4 vCPUs (AMD EPYC).", "BoltzTraP2, band interpolation and search for valleys (36 atoms, 28 bands, 49 irreducible k-points): 4 s on 4 vCPUs (AMD EPYC).", "Together these used 12 vCPU-hours."]}}